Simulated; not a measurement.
{"formula": "AlSn4Sb5", "space_group": "R3m", "property": "electric field gradients and quadrupole couplings", "method": {"name": "r²SCAN+rVV10", "program": "dft", "known_error": "In our tests on 74 crystals, 83 quadrupole couplings of various elements lay typically 10% from the measured ones, and within 25% four times in five, though small ones can be far off."}, "notes": ["The gradients are for atoms at rest. Vzz is the tensor's principal value of largest size. A coupling is the size of eQVzz/h, for the isotope's tabulated quadrupole moment Q (Stone, IAEA, INDC(NDS)-0833, 2021). A site's number counts its element's sites in the structure's order.", "Spin–orbit coupling is left out, which can move the gradients at and beside Sn and Sb. In our tests it moved some heavy elements' by next to nothing, and Bi's in Bi₂Se₃ by over half.", "The remaining notes are on the crystal's structure and ground state.", "With spin–orbit coupling a gap in r²SCAN+rVV10 is usually too narrow, so it needn't be nearer the real one than the gap without."], "caution": "The crystal's structure or ground state is in some doubt; see the notes after the results.", "values": {"sites": {"Al": {"Vzz_1e21_V_per_m2": -0.85, "asymmetry": 0.0, "isotope": "27Al", "quadrupole_coupling_size_MHz": 3.0, "highest_NQR_line_MHz": 0.901}, "Sn1": {"Vzz_1e21_V_per_m2": 2.12, "asymmetry": 0.0}, "Sn2": {"Vzz_1e21_V_per_m2": 1.79, "asymmetry": 0.0}, "Sn3": {"Vzz_1e21_V_per_m2": -9.11, "asymmetry": 0.0}, "Sn4": {"Vzz_1e21_V_per_m2": -8.96, "asymmetry": 0.0}, "Sb1": {"Vzz_1e21_V_per_m2": 15.0, "asymmetry": 0.0, "Vzz_axis": "along c (towards a neighbouring Sn)", "isotope": "121Sb", "quadrupole_coupling_size_MHz": 197, "highest_NQR_line_MHz": 59.2}, "Sb2": {"Vzz_1e21_V_per_m2": 22.3, "asymmetry": 0.0, "Vzz_axis": "along c (towards a neighbouring Sn)", "isotope": "121Sb", "quadrupole_coupling_size_MHz": 293, "highest_NQR_line_MHz": 87.9}, "Sb3": {"Vzz_1e21_V_per_m2": -11.3, "asymmetry": 0.0, "Vzz_axis": "along c", "isotope": "121Sb", "quadrupole_coupling_size_MHz": 149, "highest_NQR_line_MHz": 44.7}, "Sb4": {"Vzz_1e21_V_per_m2": -12.5, "asymmetry": 0.0, "Vzz_axis": "along c", "isotope": "121Sb", "quadrupole_coupling_size_MHz": 164, "highest_NQR_line_MHz": 49.2}, "Sb5": {"Vzz_1e21_V_per_m2": 3.3, "asymmetry": 0.0, "Vzz_axis": "along c (towards a neighbouring Al)", "isotope": "121Sb", "quadrupole_coupling_size_MHz": 43.3, "highest_NQR_line_MHz": 13.0}}}, "structure": {"cell": {"a": 4.357, "c": 68.837}, "sites": [["Al", "3a", 0, 0, 0], ["Sn", "3a", 0, 0, 0.1952], ["Sn", "3a", 0, 0, 0.3873], ["Sn", "3a", 0, 0, 0.6079], ["Sn", "3a", 0, 0, 0.8005], ["Sb", "3a", 0, 0, 0.1543], ["Sb", "3a", 0, 0, 0.3463], ["Sb", "3a", 0, 0, 0.5477], ["Sb", "3a", 0, 0, 0.7398], ["Sb", "3a", 0, 0, 0.9619]], "relaxed_in": "r²SCAN+rVV10", "starting_structure": "a calculated one from the Alexandria database"}, "ground_state": {"method": "r²SCAN+rVV10", "program": "dft", "energy_above_hull_meV_per_atom": 127, "magnetic_order": "none"}, "notes_on_the_results": {"notes": ["By Löwdin's projections, Sb1's p orbital along the axis of Vzz holds 1.04 electrons, and the two across it 1.18 each on average; Sb2's p orbital along the axis of Vzz holds 1.06 electrons, and the two across it 1.24 each on average; Sb4's p orbital along the axis of Vzz holds 1.26 electrons, and the two across it 1.02 each on average. These counts move charge from anions to cations, so they compare only between sites with like neighbours, and to about 0.03 electron. In our tests such counts followed large changes of a gradient, but not always those of about 10%.", "The remaining notes are on the crystal's structure and ground state.", "In r²SCAN+rVV10, a gap as narrow as this crystal's is often half the real one, or less."]}, "run_times": {"this_property": ["r²SCAN+rVV10 single point with electric field gradients (10 atoms, 169 k-points): 36 s on 4 vCPUs (AMD EPYC).", "r²SCAN+rVV10 single point (10 atoms, 169 k-points): 55 s on 4 vCPUs (AMD EPYC).", "Together these used 6.1 vCPU-minutes."]}}